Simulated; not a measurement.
{"formula": "AmTa2O7", "space_group": "C2/m", "property": "electric field gradients and quadrupole couplings", "method": {"name": "r²SCAN", "program": "dft", "known_error": "In our tests on 74 crystals, none a known magnet or with a U, 83 quadrupole couplings lay typically 10% from the measured ones, but small ones can be far off, and in four salts with nearly degenerate d orbitals Fe's Mössbauer splittings were mostly 1.6 to 3 times too large."}, "notes": ["The gradients are for atoms at rest. Vzz is the tensor's principal value of largest size. A coupling is the size of eQVzz/h, for the isotope's tabulated quadrupole moment Q (Stone, IAEA, INDC(NDS)-0833, 2021). A site's number counts its element's sites in the structure's order.", "Spin–orbit coupling is left out, which can move the gradients at and beside Am and Ta. In our tests it moved some heavy elements' by next to nothing, and Bi's in Bi₂Se₃ by over half.", "The gradients are those of the magnetic state, whose order, uneven filling of the orbitals or slight distortion can give a site a gradient or an asymmetry that the structure's symmetry forbids. Where it makes a site's atoms differ, the largest is given. An NQR line leaves out the hyperfine field of that order, which would split it.", "The remaining notes are on the crystal's structure and ground state.", "Nearly all the compounds of Am from which the hull is built are copies of like elements' compounds, so a missing competing phase is likelier than usual.", "A partly filled 5f shell has several states in r²SCAN, and a calculation can end in one that is up to 0.1 eV per atom above the lowest, with another gap and another ranking of the magnetic orders. In our tests against measurement, r²SCAN bound trivalent americium too weakly, by about 0.8 eV for each Am atom, and tetravalent by 0.4. So it can make americium divalent where it really isn't.", "r²SCAN puts the filled 5f levels of americium too high and the empty ones too low, so the real gap may be much wider than r²SCAN's, as it was by 1.5 to 2 eV in our tests of three dioxides.", "r²SCAN can choose the wrong magnetic order, or give one to a crystal that really has none."], "caution": "Some of these results are doubtful; see the notes after them.", "values": {"sites": {"Am": {"Vzz_1e21_V_per_m2": null}, "Ta1": {"Vzz_1e21_V_per_m2": 6.63, "asymmetry": 0.81, "isotope": "181Ta", "quadrupole_coupling_size_MHz": 508, "highest_NQR_line_MHz": 101}, "Ta2": {"Vzz_1e21_V_per_m2": 18.0, "asymmetry": 0.39, "isotope": "181Ta", "quadrupole_coupling_size_MHz": 1382, "highest_NQR_line_MHz": 292}, "O1": {"Vzz_1e21_V_per_m2": 1.97, "asymmetry": 0.98, "isotope": "17O", "quadrupole_coupling_size_MHz": 1.22, "highest_NQR_line_MHz": 0.323}, "O2": {"Vzz_1e21_V_per_m2": 2.58, "asymmetry": 0.96, "Vzz_axis": "along b", "isotope": "17O", "quadrupole_coupling_size_MHz": 1.6, "highest_NQR_line_MHz": 0.425}, "O3": {"Vzz_1e21_V_per_m2": -3.11, "asymmetry": 0.43, "Vzz_axis": "at 43° to its shortest bond (to Ta)", "isotope": "17O", "quadrupole_coupling_size_MHz": 1.92, "highest_NQR_line_MHz": 0.558}, "O4": {"Vzz_1e21_V_per_m2": 2.02, "asymmetry": 0.88, "Vzz_axis": "along b", "isotope": "17O", "quadrupole_coupling_size_MHz": 1.25, "highest_NQR_line_MHz": 0.337}, "O5": {"Vzz_1e21_V_per_m2": -1.6, "asymmetry": 0.72, "Vzz_axis": "along b", "isotope": "17O", "quadrupole_coupling_size_MHz": 0.993, "highest_NQR_line_MHz": 0.275}, "O6": {"Vzz_1e21_V_per_m2": -1.79, "asymmetry": 0.38, "Vzz_axis": "at 79° to its shortest bond (to Ta)", "isotope": "17O", "quadrupole_coupling_size_MHz": 1.11, "highest_NQR_line_MHz": 0.323}, "O7": {"Vzz_1e21_V_per_m2": 2.6, "asymmetry": 0.39, "Vzz_axis": "at 28° to its shortest bond (to Ta)", "isotope": "17O", "quadrupole_coupling_size_MHz": 1.61, "highest_NQR_line_MHz": 0.47}}}, "structure": {"cell": {"a": 15.692, "b": 3.809, "c": 8.177, "beta": 96.82}, "sites": [["Am", "4i", 0.1935, 0, 0.1711], ["Ta", "4i", 0.3927, 0, 0.524], ["Ta", "4i", 0.4286, 0, 0.1286], ["O", "4i", 0.0918, 0, 0.8911], ["O", "4i", 0.1077, 0, 0.4233], ["O", "4i", 0.3005, 0, 0.6671], ["O", "4i", 0.3035, 0, 0.9888], ["O", "4i", 0.3331, 0, 0.3068], ["O", "4i", 0.4446, 0, 0.8869], ["O", "4i", 0.4851, 0, 0.3599]], "relaxed_in": "r²SCAN", "starting_structure": "a guess, made by putting other elements into another crystal's structure, with its cell estimated from like compounds, by learned potentials and a fit to DFT's volumes"}, "ground_state": {"method": "r²SCAN", "program": "dft", "energy_above_hull_meV_per_atom": 22, "magnetic_order": "ferromagnetic", "kind_of_order_is_decided_in_this_method": false}, "notes_on_the_results": {"notes": ["In 10²¹ V/m², Vzz comes out as +38.4 (asymmetry 0.16) at Am. That isn't given as a value, since the f shell may be partly filled, and this calculation can't be relied on for which of its orbitals are filled.", "By Löwdin's projections, O2's p orbital along the axis of Vzz holds 1.59 electrons, and the two across it 1.68 each on average; O3's p orbital along the axis of Vzz holds 1.66 electrons, and the two across it 1.58 each on average; O7's p orbital along the axis of Vzz holds 1.60 electrons, and the two across it 1.68 each on average. These counts move charge from anions to cations, so they compare only between sites with like neighbours, and to about 0.03 electron. In our tests an imbalance of under 0.2 electron followed the gradient poorly.", "Where the asymmetry is near 1, Vzz's sign and axis say little.", "The remaining notes are on the crystal's structure and ground state.", "The ground state's moments on americium are the spins alone, without the orbital moments that spin–orbit coupling brings. The real moments on americium, and their order, may be quite different, or they may vanish.", "The magnetic order is undecided, since the lowest states are too close to rank with confidence."]}, "run_times": {"this_property": ["r²SCAN single point with electric field gradients (20 atoms, 160 k-points, spin-polarised): 59 s on 16 vCPUs (Intel Xeon).", "r²SCAN single point (20 atoms, 160 k-points, spin-polarised): 56 s on 16 vCPUs (Intel Xeon).", "Together these used 31 vCPU-minutes."]}}